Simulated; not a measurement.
{"material": "amorphous Co₆₁B₂₀Ti₁₉", "nominal_atomic_percent": {"B": 20.0, "Co": 61.0, "Ti": 19.0}, "how_its_cells_were_made": "The learned potential PET-OMat-S 1.0 cooled 4 melts of about 100 atoms (starting temperature 2700 to 2900 K) at 73 to 80 K/ps, with its pressure corrected to DFT's, to 45% of their starting temperature, and then to 300 K in a few ps. VASP, in r²SCAN at one k-point, with collinear spin from a ferromagnetic start, then relaxed each glass's atoms and volume at 0 K. So fast a quench leaves more disorder than a real glass has, and the composition may really crystallise or unmix.", "cell": "Number 4 of 4. One cell's values scatter about the glass's.", "atoms_in_the_cell": {"B": 20, "Co": 62, "Ti": 19}, "structure": {"method": "A learned potential's quench, relaxed in r²SCAN by VASP.", "cubic_cell_side_angstrom": 10.24, "positions_angstrom": {"B": [[10.23, 2.26, 5.66], [4.31, 8.86, 7.95], [7.47, 7.0, 7.66], [4.39, 4.91, 7.31], [8.67, 3.98, 4.79], [6.0, 10.11, 8.91], [6.52, 3.51, 8.75], [2.35, 7.34, 6.17], [6.04, 7.89, 0.23], [7.21, 1.43, 6.66], [9.74, 9.93, 5.83], [9.29, 1.75, 2.64], [0.6, 0.41, 8.18], [1.83, 6.62, 10.04], [8.97, 8.79, 0.82], [4.98, 4.89, 1.11], [8.33, 5.7, 8.3], [1.1, 6.46, 7.15], [9.42, 5.97, 9.64], [2.14, 1.54, 8.16]], "Co": [[5.58, 9.3, 2.05], [3.22, 3.23, 7.48], [6.61, 5.38, 2.72], [1.87, 4.91, 4.09], [7.87, 3.24, 3.03], [0.61, 4.9, 0.23], [6.41, 5.88, 0.01], [5.62, 2.82, 7.12], [2.49, 7.52, 8.19], [1.63, 0.64, 10.01], [0.79, 8.67, 6.79], [7.47, 7.64, 1.61], [9.33, 0.04, 9.59], [2.54, 9.83, 8.26], [6.07, 8.11, 8.46], [7.16, 9.62, 0.15], [6.33, 5.31, 7.71], [8.32, 2.0, 4.96], [9.03, 8.16, 5.17], [5.54, 3.2, 2.95], [0.03, 7.19, 0.87], [0.07, 4.61, 5.8], [0.93, 1.87, 1.64], [0.7, 6.74, 5.08], [4.58, 9.25, 10.05], [2.64, 5.33, 6.29], [2.49, 8.36, 0.47], [8.06, 5.85, 5.52], [2.34, 5.12, 8.62], [6.66, 7.88, 6.13], [0.05, 3.06, 3.81], [1.93, 2.99, 5.4], [8.22, 1.44, 0.99], [0.06, 4.89, 8.13], [9.25, 1.21, 7.14], [2.24, 3.07, 9.75], [8.44, 5.58, 1.18], [5.69, 1.07, 0.85], [5.98, 1.54, 4.94], [4.68, 1.02, 3.16], [0.86, 2.88, 7.43], [7.09, 7.76, 3.83], [9.49, 3.49, 1.44], [3.27, 7.1, 4.4], [3.24, 9.05, 2.92], [4.47, 7.02, 6.81], [8.24, 7.5, 9.53], [4.68, 4.11, 9.33], [7.69, 10.04, 5.37], [3.29, 0.4, 1.3], [3.01, 5.22, 0.69], [3.28, 9.07, 6.18], [9.43, 6.96, 7.22], [9.48, 8.15, 2.93], [1.25, 0.7, 6.21], [1.58, 4.0, 2.13], [8.3, 4.12, 9.47], [10.02, 0.49, 4.01], [7.22, 1.54, 8.77], [6.66, 3.87, 5.11], [5.74, 0.02, 6.98], [3.93, 5.03, 2.94]], "Ti": [[5.49, 6.07, 4.9], [4.16, 3.57, 4.94], [3.7, 1.15, 6.22], [7.71, 10.23, 2.8], [4.81, 7.1, 2.08], [4.28, 6.65, 9.37], [9.93, 2.35, 9.47], [8.16, 9.32, 7.7], [6.69, 3.35, 0.8], [1.4, 8.94, 4.48], [0.67, 9.68, 1.75], [1.85, 6.79, 2.34], [8.29, 3.54, 7.09], [3.71, 2.85, 1.42], [0.42, 8.39, 9.17], [2.25, 1.36, 3.65], [4.35, 1.54, 9.08], [5.18, 9.18, 4.59], [9.51, 5.53, 3.29]]}}, "density": {"method": "The volume that VASP's r²SCAN gave after the learned potential's quench.", "known_error": "Against 31 measured amorphous metals it was 3% high on average, and its root-mean-square error in a change was 9%.", "g_per_cm3": 7.39}}